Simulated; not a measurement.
{"formula": "MoFe3Ir12", "space_group": "P4/mmm", "property": "Mössbauer parameters", "of": {"nucleus": "193Ir"}, "method": {"name": "r²SCAN", "program": "dft", "known_error": "These runs use the DFT code's usual PAW data, as the ground state did."}, "notes": ["The hyperfine field rests on the calculated magnetic order, leaves out its orbital and dipolar parts, which can be as large, and isn't given as a value. It has hardly been tested at this nucleus, and may be several times off.", "Spin–orbit coupling is left out, which can move the gradients at and beside Ir. In our tests it moved some heavy elements' by next to nothing, and Bi's in Bi₂Se₃ by over half.", "The gradients are those of the magnetic state, whose order, uneven filling of the orbitals or slight distortion can give a site a gradient or an asymmetry that the structure's symmetry forbids.", "A range runs over a site's atoms, which the magnetic state makes differ.", "The remaining notes are on the crystal's structure and ground state.", "r²SCAN puts the magnetic metals Cr, Fe and Co too low in energy beside many of their compounds, so one that has been made can seem unstable, most of all where that element is among its competing phases.", "r²SCAN can give a metal moments that are too large, or that the real one lacks, and can choose the wrong order."], "caution": "Some of these results are doubtful; see the notes after them.", "values": {"sites": {"Ir1": {"isomer_shift_mm_per_s": 0.72, "quadrupole_splitting_mm_per_s": -0.37, "Vzz_1e21_V_per_m2": -2.36, "asymmetry": 0.11, "Vzz_axis": "along c", "contact_hyperfine_field_T": null}, "Ir2": {"isomer_shift_mm_per_s": 0.38, "quadrupole_splitting_mm_per_s": -0.78, "Vzz_1e21_V_per_m2": -5.05, "asymmetry": 0.18, "Vzz_axis": "along c", "contact_hyperfine_field_T": null}, "Ir3": {"isomer_shift_mm_per_s": 0.31, "quadrupole_splitting_mm_per_s": -0.8, "Vzz_1e21_V_per_m2": -5.18, "asymmetry": 0.05, "Vzz_axis": "along c", "contact_hyperfine_field_T": null}, "Ir4": {"isomer_shift_mm_per_s": {"from": 0.49, "to": 0.5}, "quadrupole_splitting_mm_per_s": {"from": -0.6, "to": -0.57}, "Vzz_1e21_V_per_m2": {"from": -3.85, "to": -3.67}, "asymmetry": {"from": 0.18, "to": 0.22}, "Vzz_axis": "at right angles to c", "contact_hyperfine_field_T": null}, "Ir5": {"isomer_shift_mm_per_s": {"from": 0.34, "to": 0.39}, "quadrupole_splitting_mm_per_s": {"from": -0.86, "to": -0.67}, "Vzz_1e21_V_per_m2": {"from": -5.56, "to": -4.32}, "asymmetry": {"from": 0.13, "to": 0.2}, "Vzz_axis": "at right angles to c", "contact_hyperfine_field_T": null}}, "mean_isomer_shift_mm_per_s": 0.43}, "structure": {"cell": {"a": 3.819, "c": 15.321}, "sites": [["Mo", "1a", 0, 0, 0], ["Fe", "1b", 0, 0, 0.5], ["Fe", "2g", 0, 0, 0.2547], ["Ir", "1c", 0.5, 0.5, 0], ["Ir", "1d", 0.5, 0.5, 0.5], ["Ir", "2h", 0.5, 0.5, 0.2507], ["Ir", "4i", 0, 0.5, 0.125], ["Ir", "4i", 0, 0.5, 0.3759]], "relaxed_in": "r²SCAN", "starting_structure": "a calculated one from the Alexandria database"}, "ground_state": {"method": "r²SCAN", "program": "dft", "energy_above_hull_meV_per_atom": 15, "magnetic_order": "antiferromagnetic", "kind_of_order_is_decided_in_this_method": false}, "notes_on_the_results": {"notes": ["The parameters are for atoms at rest. Velocities are for the γ ray of 73 keV. The splitting has the sign of eQVzz, for the ground level's tabulated quadrupole moment Q of +751 mb (Stone, IAEA, INDC(NDS)-0833, 2021). A site's number counts its element's sites in the structure's order.", "At Ir1, a coarser mesh of k-points changes the quadrupole splitting by 0.08 mm/s.", "At Ir1 the calculation gives a contact hyperfine field of zero.", "At Ir2, a coarser mesh of k-points changes the quadrupole splitting by 0.09 mm/s.", "At Ir2 the calculation gives a contact hyperfine field of zero.", "At Ir3, a coarser mesh of k-points changes the quadrupole splitting by 0.09 mm/s.", "At Ir3 the calculation gives a contact hyperfine field of zero.", "At Ir4, a coarser mesh of k-points changes the quadrupole splitting by 0.09 mm/s.", "At Ir4 the calculation gives a contact hyperfine field of size 0.0 to 7.8 T.", "At Ir5, a coarser mesh of k-points changes the quadrupole splitting by 0.09 mm/s.", "At Ir5 the calculation gives a contact hyperfine field of size 0.0 to 1.0 T.", "By Löwdin's projections in the DFT code, Ir2's d orbitals hold 7.96 electrons, and dxy + dx²−y² − (dxz + dyz)/2 − dz² is +0.09, with z along the axis of Vzz; Ir3's d orbitals hold 7.96 electrons, and dxy + dx²−y² − (dxz + dyz)/2 − dz² is +0.09, with z along the axis of Vzz; Ir5's d orbitals hold 7.96 electrons, and dxy + dx²−y² − (dxz + dyz)/2 − dz² is +0.09, with z along the axis of Vzz. These counts move charge from anions to cations, so they compare only between sites with like neighbours, and to about 0.03 electron. A positive imbalance makes Vzz more positive, but uneven p orbitals, which aren't counted, often outweigh it.", "The isomer shift is against Ir metal, from the density at the nucleus by a straight line that is fitted to the measured shifts of 7 sites. So few sites make the known error itself unsure, and five of them are complex ions, which we calculated in salts of our own choice.", "The remaining notes are on the crystal's structure and ground state.", "The magnetic order is undecided, since the lowest states are too close to rank with confidence.", "In its magnetic order, a distortion strains the crystal by up to 0.3%, which is averaged out in the structure that is given."]}, "run_times": {"this_property": ["r²SCAN single point with electric field gradients (32 atoms, 224 k-points, spin-polarised): 6.4 min on 16 vCPUs (Intel Xeon).", "r²SCAN single point with electric field gradients on a coarser k-mesh as a check (32 atoms, 112 k-points, spin-polarised): 81 s on 16 vCPUs (Intel Xeon).", "r²SCAN single point (32 atoms, 576 k-points, spin-polarised): 7.0 min on 16 vCPUs (Intel Xeon).", "Together these used 3.9 vCPU-hours."]}}